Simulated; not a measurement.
{"fragment": "TiCl4", "formula": "TiCl4", "covered_by": "N(CH3)2*, 5 in the cell, or 3.7 a nm²", "face": "C54-TiSi₂(111)", "about": "Part of a network of reactions for the thermal atomic layer deposition of TiSi2 on itself. The slab was cut from the crystal at rev-vdW-DF2's lattice (a = 4.805, b = 8.267, c = 8.541 Å), and is 6.9 Å thick, with its lowest 42% of atoms held and Si outermost. In rev-vdW-DF2 it had the lowest surface energy of 26 endings of 9 low-index faces that aren't polar, each in its smallest cell, at chemical potentials midway between those of the film's equilibria with its two neighbouring solids. In rev-vdW-DF2's tests of this slab with Cl, CO and an adatom, a finer k-mesh than the energies' moved an energy of adsorption by up to 0.01 eV (1.1%), a wider cell (where the site was the same) by 0.006 eV (0.5%), and more held layers by 0.04 eV (3.5%), where the percentages are of those energies' mean size. The film is taken to be this form of the crystal, though it may grow in another, or be amorphous.", "method": "Plane-wave PAW DFT in our DFT code. rev-vdW-DF2 made the structures and vibrations, from starts that learned potentials proposed, and r²SCAN+rVV10, optB88-vdW and RPBE are single points on those structures. optB88-vdW is close kin to rev-vdW-DF2, so their agreement shows little. RPBE has no dispersion, so it binds large fragments too weakly, to the slab and to each other. A star marks what is adsorbed. Energies are electronic, with no zero-point energy unless they say so. PET-MAD ran with D3 dispersion. The slab is Ti24Si48, with its lowest 30 atoms held, in a cell of 1.36 nm² by 27.5 Å, with a dipole correction. Its k-mesh is 2×2 shifted for structures and 3×3 for energies, which are extrapolated from a Gaussian smearing of 0.2 eV. Each energy had a search for lower electronic states. rev-vdW-DF2's also tested for a magnet, and the other methods have spin only where it found one. In a bond or a structure the slab's atoms are marked (s) and the layer's (l), and z is from the slab's highest atom under the layer alone. Atoms count as bonded within 1.22 times the sum of their covalent radii plus 0.1 Å, and hollows of different stacking aren't told apart. Wavenumbers are with the slab held still, so by the reduced mass the stretch of a bond to one of its atoms is too low, by up to about half where that atom is much the lighter. The layer is held still too, so the stretch of a heavy atom's bond to one of its light atoms can be several times too low. The layer's copies are spectators, and whatever the equation names is added to them. Every structure has that same count, which stay whole on the slab but are arranged anew, and its energy is taken against the layer alone, as its own search arranged it, which needn't be the lowest way. What is added can squeeze the spectators into the rest of a small cell, which can cost more than on a wide face at this coverage. Only a metal atom that is added, bare or in a complex, may bond to spectators, and not if one of its ligands is their like. Any other bond to one counts as another species, and so as another step. Whether such a layer would form, or last at a process's temperature, isn't tested here.", "the_layer_alone_in_rev-vdW-DF2": {"copies_by_their_bonds": {"N to 1 Si and 1 Ti": 3, "N to 1 Si": 2}}, "known_errors": ["Against 9 binding energies of H, O and small molecules on Ru, Rh and Ir, derived from measurements, the mean absolute error was 0.33 eV (29% of the mean size) in rev-vdW-DF2, 0.49 (43%) in r²SCAN+rVV10, 0.33 (29%) in optB88-vdW and 0.29 (25%) in RPBE. In rev-vdW-DF2, all of them were too strong. RPBE's error is mostly that of NH₃ and two alkanes, which it binds too weakly or not at all. In rev-vdW-DF2, 7 differences between them of over 0.2 eV (0.61 on average) were 25% off, and 100% had the right sign. So rev-vdW-DF2 missed our pass mark (0.2 eV and 25%, with differences under 50% off and 85% right in sign). Trends between faces are barely tested. No measured case had a halogen, a precursor or a large ligand, or was on Mo or a compound.", "In all 26 whole reactions that were checked against tabulated enthalpies (of metal halides, carbonyls and RuO₄), all four methods put the way from the gaseous precursor to the film too far uphill, by a mean 1.6 to 1.9 eV a molecule (47% to 57% of the mean size). Their spread doesn't show this error, and how it's shared among the steps is unknown.", "That check is of clean faces. Among spectators only two values were checked, water's binding among O on Ru and CO's barrier to burning among O on Rh (with 0.44 of a layer, against the measured 0.5), and the mean absolute error was 0.18 eV (20% of the mean size) in rev-vdW-DF2, 0.33 (37%) in r²SCAN+rVV10, 0.18 (21%) in optB88-vdW and 0.27 (30%) in RPBE. These are too few for a pass.", "A lower arrangement may exist. A fragment that is no step's reactant has seldom had such a start.", "Of 161 random states and tops on covered faces, a search twice as long from another seed found one lower by over 0.1 eV for 29 (18%), by 1.12 eV at most, and only a higher one for 25. It found one for 1 of the 2 that had none.", "In 14 random cases with no spin in the narrower cells, VASP's r²SCAN+rVV10 gave the saddles' heights over their two ends within 0.008 eV of this program's on average (1.0% of their mean size), and 0.04 eV at worst."], "search": "The learned potential PET-MAD relaxed 56 starts, and then 32 changes to the lowest. The starts brought the free molecule down onto the layer or into a hole in it, or took its poses from the clean face, so a lower form may lie behind a barrier. Some were set aside, as it broke up (3 starts). Another learned potential relaxed the lowest again. DFT relaxed 5 of the proposed structures.", "reaction": "TiCl4(g) → TiCl4*", "its_energy_eV": {"covered": {"rev-vdW-DF2": -0.68, "r²SCAN+rVV10": -0.76, "optB88-vdW": -0.87, "RPBE": -0.05, "range": "0.82 eV, 139% of their mean size (0.19 eV without RPBE)", "signs": "agree"}, "clean": {"rev-vdW-DF2": -0.77, "r²SCAN+rVV10": -0.77, "optB88-vdW": -0.79, "RPBE": 0.67}}, "rise_from_the_clean_face_eV": {"rev-vdW-DF2": 0.1, "r²SCAN+rVV10": 0.01, "optB88-vdW": -0.08, "RPBE": -0.72, "range": "0.82 eV, 360% of their mean size (0.18 eV without RPBE)", "signs": "differ"}, "in_rev-vdW-DF2": {"bonded": "it lies clear of the slab", "bonded_on_the_clean_face": "Ti to 2 Si and 1 Ti; Cl to 1 Ti (×2)", "bonds_to_the_slab_Å": "none, and the nearest contact is 3.80 Å", "own_bonds_Å": {"Ti1–Cl2": 2.23, "Ti1–Cl3": 2.23, "Ti1–Cl4": 2.22, "Ti1–Cl5": 2.2}, "bader_charge_e": -0.39, "bader_charges_e": {"Ti1": 1.85, "Cl2": -0.57, "Cl3": -0.57, "Cl4": -0.56, "Cl5": -0.54}, "work_function_eV": {"the_layer_alone": 3.29, "with_it": 4.53}, "moment_of_the_cell_μB": 0.41, "wavenumbers_cm-1": "16 21 30 34 39 48 95 99 120 120 124 323 437 445 466", "to_the_nearest_spectators_Å": ["Cl3–H(l) 2.86", "Cl2–H(l) 2.90", "Ti1–H(l) 3.36"], "structure_Å": "Ti1 0.00 0.00 5.16; Cl2 1.38 -0.26 3.43; Cl3 -1.34 1.73 4.74; Cl4 -1.22 -1.84 5.33; Cl5 1.17 0.36 6.98; H(l) 0.34 2.87 2.72; H(l) 0.16 -2.73 2.55; H(l) -1.28 0.04 2.05"}, "notes": ["TiCl4* is bound differently on the clean face (Ti to 2 Si and 1 Ti; Cl to 1 Ti (×2)), so the two faces' values are of unlike states."], "run_times": ["a search for a fragment's layers with the learned potential PET-MAD (180 atoms): 5,243 s on 16 vCPUs (AMD EPYC).", "anneals by molecular dynamics, and relaxations with a learned potential, and not DFT (117 atoms): 127 s on one shared H100.", "relaxations with a learned potential, and not DFT, 2 runs (117 to 122 atoms): 2 s each on one shared H100.", "rev-vdW-DF2 relaxation of a slab in our DFT code, 9 runs (117 to 122 atoms): 136 to 1,132 s each on 16 vCPUs (AMD EPYC, Intel Xeon).", "rev-vdW-DF2 single point on a slab in our DFT code, with a search for lower electronic states, 4 runs (117 atoms): 24 to 427 s each on 16 vCPUs (AMD EPYC, Intel Xeon).", "a search for a fragment's poses with the learned potential PET-MAD (77 atoms): 620 s on 16 vCPUs (AMD EPYC).", "a search for a fragment's poses among spectators with the learned potential PET-MAD (122 atoms): 1,139 s on 16 vCPUs (Intel Xeon).", "r²SCAN+rVV10 single point on a slab in our DFT code, with a search for lower electronic states, 2 runs (117 atoms): 179 to 289 s each on 16 vCPUs (AMD EPYC, Intel Xeon).", "optB88-vdW single point on a slab in our DFT code, with a search for lower electronic states, 2 runs (117 atoms): 63 to 151 s each on 16 vCPUs (AMD EPYC, Intel Xeon).", "RPBE single point on a slab in our DFT code, with a search for lower electronic states, 2 runs (117 atoms): 45 to 59 s each on 16 vCPUs (AMD EPYC, Intel Xeon).", "rev-vdW-DF2 single point on a slab in our DFT code, with a search for lower electronic states, 2 runs (122 atoms): 204 to 226 s each on 32 vCPUs (AMD EPYC).", "rev-vdW-DF2 force constants of an adsorbate by finite differences in our DFT code (122 atoms): 992 s on 16 vCPUs (Intel Xeon).", "r²SCAN+rVV10 single point on a slab in our DFT code, with a search for lower electronic states, 2 runs (122 atoms): 348 to 438 s each on 32 vCPUs (AMD EPYC, Intel Xeon).", "optB88-vdW single point on a slab in our DFT code, with a search for lower electronic states, 2 runs (122 atoms): 190 to 229 s each on 32 vCPUs (AMD EPYC).", "RPBE single point on a slab in our DFT code, with a search for lower electronic states, 2 runs (122 atoms): 106 to 149 s each on 32 vCPUs (AMD EPYC).", "rev-vdW-DF2 relaxation with a molecule's height held in our DFT code, with the learned potential PET-MAD choosing the steps (122 atoms): 537 s on 16 vCPUs (Intel Xeon)."]}